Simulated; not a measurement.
{"formula": "Cs4SnSiSe6", "space_group": "Cm", "property": "Bader charges", "method": {"name": "r²SCAN+rVV10, with Bader's analysis of the density", "program": "our DFT code", "known_error": "In our tests on over 100 crystals, our DFT code's and VASP's mean charges of an element differed by 0.01 e in the median, and by about 0.3 e at most, in perchlorates, where our DFT code's match a calculation with all the electrons."}, "notes": ["Sites are numbered by element in the order of the structure's list, and are given only where an element's atoms differ by 0.05 e or more.", "A Bader charge is not an oxidation state: in a salt it's usually smaller, and in an alloy it also counts how the atoms share the space.", "Our own script averages the atoms' charges, and gives any maximum of the density on a bond between two like atoms of a non-metal or metalloid to those atoms.", "The values leave out spin–orbit coupling.", "The remaining notes are on the crystal's structure and ground state.", "The gap in r²SCAN+rVV10 is typically 20 to 30% too narrow, by our tests."], "structure": {"cell": {"a": 14.231, "b": 7.406, "c": 10.339, "beta": 123.69}, "sites": [["Cs", "2a", 0, 0, 0], ["Cs", "2a", 0.1706, 0, 0.7276], ["Cs", "2a", 0.3831, 0, 0.54], ["Cs", "2a", 0.7785, 0, 0.1823], ["Sn", "2a", 0.6964, 0, 0.5479], ["Si", "2a", 0.4622, 0, 0.1805], ["Se", "2a", 0.29, 0, 0.1349], ["Se", "2a", 0.4728, 0, 0.974], ["Se", "2a", 0.6881, 0, 0.7797], ["Se", "2a", 0.885, 0, 0.5901], ["Se", "4b", 0.0663, 0.2552, 0.3476]], "relaxed_in": "r²SCAN+rVV10", "starting_structure": "a calculated one from the Open Quantum Materials Database"}, "values": {"mean_charges_e": {"Cs": 0.8, "Sn": 1.25, "Si": 2.19, "Se": -1.11}, "charges_of_unlike_sites_e": {"Se1": -1.3, "Se2": -1.29, "Se3": -0.97, "Se4": -1.0, "Se5": -1.05}, "mean_basin_volumes_Å3": {"Cs": 40.3, "Sn": 21.5, "Si": 8.9, "Se": 43.3}}, "ground_state": {"method": "r²SCAN+rVV10", "program": "our DFT code", "energy_above_hull_meV_per_atom": 4, "magnetic_order": "none"}, "notes_on_the_results": {"notes": ["The remaining notes are on the crystal's structure and ground state.", "The crystal's relaxation began in space group P1 with 12 atoms in the primitive cell, and ended within 0.03 Å of the higher symmetry of space group Cm."]}, "run_times": {"this_property": ["Our DFT code, r²SCAN+rVV10 single point with Bader charges (12 atoms, 100 k-points): 35 s on 16 vCPUs (Intel Xeon)."]}}